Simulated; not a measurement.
{"film": "amorphous InGaZnO₄ of low density (5.24 g/cm³)", "defect": "two H in an oxygen vacancy", "method": "Plane-wave PAW DFT in VASP 6.6.1, with the potentials In_d, Ga_d_GW, Zn, O and H, at 450 eV, in a periodic amorphous cell of about 72 metal atoms, made self-consistent at the one k-point (¼, ¼, ¼). Each run begins with a rough one in PBEsol, which in a charged cell gives a BRMIX warning, as it starts from neutral atoms. Every run is a single point at a structure that r²SCAN relaxed in our DFT code, in a cell that a learned potential had quenched. A defect's structure is a minimum from a search about one site. It needn't be the lowest there, nor its charge the stable one. The cell has one defect for about 100 O, and a uniform background cancels any charge. Its O are matched to the perfect film's by the least movement, which also names any vacant site, and a distance from the defect is from the nearest of that site and its H. r²SCAN and LAK are meta-GGAs, and HSE06 is a screened hybrid. A quadrupole coupling, as NMR sees it, is C_Q = eQV_zz/h, where V_zz is the largest principal value in size of the electric field gradient at the nucleus, with the atoms at rest and no spin. η is that tensor's asymmetry, from 0 to 1, and near 1 the sign of C_Q means little. Q is 2.85783 for ²H, −25.58 for ¹⁷O, 772 for ¹¹⁵In, 107 for ⁷¹Ga and 122 for ⁶⁷Zn, in mb (Pyykkö, Mol. Phys. 116, 1328, 2018), the last good to 8%. The cores are frozen, so their polarisation is left out. The atoms described are any H, any hydroxyl's O, the nearest metal to any H on metal and, where electrons are trapped, the nearby metal or pair of metals whose spheres gain most s electrons in r²SCAN. Beside an H, those must also match the metals that hold the electrons in our DFT code. If that leaves no O or no metal, the most changed one is added, which is that within 4 Å whose 1s level the defect moves most, up or down. In, Ga and Zn count as bonded to O within 2.65, 2.35 and 2.5 Å, and to H within 2.45, 2.2 and 2.25, and H to O within 1.3.", "film's_making": "The film is modelled by 8 cubic, periodic and stoichiometric cells of 168 atoms, with no surface and no hydrogen of their own. A learned potential cooled each from a melt, at 10 K/ps from 1,900 to 700 K, in a swollen box that it then released, which left it less dense, with wider voids. r²SCAN relaxed the cells to zero pressure, though a cube keeps a shear stress of about 1 GPa, and aged them: it put a vacancy (neutral, and +2) or a proton at each O, or a hydride beside each metal atom, relaxed, undid that and relaxed again, and kept any form that was over 0.04 eV lower with no O–O or metal–metal bond. A wider search can still find lower ones. A sputtered or ALD film isn't made so, and its structure may differ.", "known_errors": "Against PySCF's r²SCAN with all electrons in 11 small molecules, the gradients at In, Ga and Zn were on average 10 to 12% too small with the usual potentials, and 2 to 4% with semicore ones, which free the next s and p shells. With either they were about 4% too small at O, and 3% too large at H. In four cells of amorphous InGaZnO₄, semicore potentials raised In's by 10%, Ga's by 9% and Zn's by 4%. No value here is corrected for that. In five defects' cells with the usual potentials, a cutoff of 600 eV or four k-points moved an element's in r²SCAN by under 1% on average. No larger cell was tried, and no second code has repeated a film.", "lab_check": "Against seven measured couplings of Zn, Ga and O in crystalline oxides and hydroxides, r²SCAN's median miss was 20%, which misses our bar of 15%, LAK's 20% and HSE06's 18%. r²SCAN's were 20 to 26% too small at three Ga, 43% at the one Zn, and up to 17% too large at three O. With semicore potentials, which we tried afterwards, its median miss was 18%. We found none at In or H, or in a film.", "series": "Quadrupole couplings: pairs of H in oxygen vacancies in amorphous InGaZnO₄ of low density (5.24 g/cm³)", "cell": {"name": "cell 3, site 140", "atoms_with_no_defect": "In24 Ga24 Zn24 O96", "side_Å": 13.47, "film's_density_g/cm³": 5.24}, "charge": "0", "hydrogen_is": "two H on metals", "metals_about_the_vacant_site_in_the_perfect_film": "Ga2Zn", "atoms_within_4_Å_of_the_defect_or_described_below,_by_their_numbers_in_this_cell,_xyz_in_Å": "the vacant site: 0.44 -0.53 -0.04; H 167: 0.00 0.00 0.00; H 168: 1.25 0.10 -1.86; Ga 34: -0.70 0.19 1.39; Zn 70: 1.76 0.53 -0.37; Zn 49: 1.71 -1.45 -2.40; O 158: 2.63 -0.68 0.96; O 105: 3.38 -0.74 -3.04; Ga 46: 2.12 -2.47 0.72; O 117: 0.61 0.93 2.60; O 133: -1.32 -1.41 2.07; O 140: -2.07 1.39 1.48; O 159: 2.04 -2.82 -1.02; In 14: 3.39 1.26 -3.60; O 93: 2.17 2.26 0.16; O 118: 0.71 -2.43 -3.73; O 102: 1.62 1.77 -4.62; O 144: 1.15 -3.04 2.17; Zn 51: 2.37 -0.05 2.89; O 111: 3.99 2.43 -1.93; Zn 57: 1.40 2.84 1.82; Zn 55: -1.03 1.70 -4.69", "about_this_form": ["The film doesn't go back once this defect is undone, so its changes include a lasting rearrangement."], "nuclei": [{"nucleus": "²H of atom 167", "is": "an H on metal", "neighbours_(and_how_many_O_each_metal_has)": "Ga at 1.57 Å (3 O), Zn at 1.87 Å (2 O); nearest O at 2.83 and 2.83 Å; H at 2.24 Å", "C_Q_MHz": {"r²SCAN": 0.077, "LAK": 0.081, "HSE06": 0.078}, "η": {"r²SCAN": 0.24, "LAK": 0.23, "HSE06": 0.25}}, {"nucleus": "²H of atom 168", "is": "an H on metal", "neighbours_(and_how_many_O_each_metal_has)": "Zn at 1.63 Å (2 O), Zn at 1.71 Å (3 O); nearest O at 2.58 and 3.10 Å; H at 2.24 Å", "C_Q_MHz": {"r²SCAN": 0.057, "LAK": 0.059, "HSE06": 0.059}, "η": {"r²SCAN": 0.49, "LAK": 0.48, "HSE06": 0.5}}, {"nucleus": "¹⁷O of atom 159", "is": "the most changed O within 4 Å", "neighbours_(and_how_many_O_each_metal_has)": "Ga at 1.78 Å (4 O), Zn at 1.97 Å (4 O), Zn at 1.97 Å (3 O)", "from_the_defect_Å": 2.96, "in_the_perfect_film": "Ga at 1.80 Å (4 O), Zn at 1.92 Å (4 O), Zn at 1.95 Å (4 O)", "moved_from_there_Å": 0.13, "in_the_perfect_film_in_r²SCAN": {"C_Q_MHz": -3.62, "η": 0.97}, "C_Q_MHz": {"r²SCAN": 4.6, "LAK": 4.33, "HSE06": 4.68}, "η": {"r²SCAN": 0.93, "LAK": 0.93, "HSE06": 0.94}}, {"nucleus": "⁷¹Ga of atom 34", "is": "the nearest metal to an H on metal", "neighbours": "O at 1.83, 1.85 and 1.93 Å; H at 1.57 Å; nearest metal Ga at 2.99 Å", "from_the_defect_Å": 1.57, "in_the_perfect_film": "O at 1.82, 1.82, 1.85 and 1.95 Å; nearest metal Ga at 3.03 Å", "moved_from_there_Å": 0.13, "in_the_perfect_film_in_r²SCAN": {"C_Q_MHz": -18.3, "η": 0.99}, "C_Q_MHz": {"r²SCAN": 17.2, "LAK": 17.1, "HSE06": 17.7}, "η": {"r²SCAN": 0.92, "LAK": 0.9, "HSE06": 0.9}}, {"nucleus": "⁶⁷Zn of atom 70", "is": "the nearest metal to an H on metal", "neighbours": "O at 1.86 and 1.99 Å; H at 1.63 and 1.87 Å; nearest metal Zn at 2.84 Å", "from_the_defect_Å": 1.63, "in_the_perfect_film": "O at 1.86, 1.93, 2.03 and 2.12 Å; nearest metal Ga at 2.77 Å", "moved_from_there_Å": 0.34, "in_the_perfect_film_in_r²SCAN": {"C_Q_MHz": 25.7, "η": 0.83}, "C_Q_MHz": {"r²SCAN": 34.1, "LAK": 34.5, "HSE06": 35.0}, "η": {"r²SCAN": 0.59, "LAK": 0.58, "HSE06": 0.63}}], "other_atoms_within_4_Å": {"columns": "the atom (and its neighbours), its distance from the defect in Å, C_Q in MHz in the perfect film in r²SCAN, the same here in r²SCAN, LAK and HSE06, and η here in r²SCAN", "rows": ["Zn 49 (3 O and 1 H, was 4 O) 1.71 42.4 -13.2 -13.4 -13.6 1.00", "O 158 (InGaZn2) 2.42 1.56 1.20 1.08 1.26 0.63", "O 105 (In2Zn, was InZn2) 2.58 4.42 3.76 3.27 4.10 0.55", "Ga 46 (4 O) 2.68 19.3 28.9 29.1 30.1 0.97", "O 117 (Ga2Zn2) 2.83 2.23 2.45 2.32 2.57 0.46", "O 133 (InGa2) 2.83 4.69 4.91 4.52 5.13 0.36", "O 140 (Ga2Zn) 2.90 -5.70 -5.10 -4.70 -5.36 0.72", "In 14 (5 O) 3.00 207 231 227 243 0.61", "O 93 (InZn2) 3.10 3.57 4.01 3.56 4.28 0.63", "O 118 (GaZn2, was GaZn3) 3.20 4.13 4.34 4.02 4.45 0.35", "O 102 (In2Ga) 3.25 4.74 4.63 4.35 4.79 0.41", "O 144 (InGa2) 3.42 6.12 5.78 5.37 5.99 0.44", "Zn 51 (4 O) 3.55 13.3 -16.3 -16.5 -16.8 0.66", "O 111 (In2Zn2) 3.60 1.84 -2.33 -2.16 -2.53 0.96", "Zn 57 (4 O) 3.65 29.7 34.6 34.9 35.3 0.13", "Zn 55 (3 O) 3.97 53.8 54.0 54.9 54.5 0.24"]}, "run_times": ["r²SCAN ground state, with core levels and field gradients, in VASP, 2 runs (168 to 169 atoms): 674 to 925 s each on 16 vCPUs (Intel Xeon).", "LAK ground state, with core levels and field gradients, in VASP (169 atoms): 916 s on 16 vCPUs (AMD EPYC).", "HSE06 ground state, with core levels and field gradients, in VASP (169 atoms): 2,880 s on 16 vCPUs (Intel Xeon)."]}